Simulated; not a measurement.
{"formula": "InP", "space_group": "F-43m", "property": "point defect", "of": {"defect": "interstitial Si"}, "method": {"name": "HSE06 supercell at one k-point, with the atoms relaxed from where r²SCAN+rVV10 left them after a search in PBEsol, and corrected for its size, with r²SCAN+rVV10's changes of energy in a larger supercell of 128 atoms", "program": "VASP 6.6.1, with our DFT code for the band gap and the permittivities, our DFT code for the step to the valence-band top, and pydefect 0.10.1 for the correction", "known_error": "This sort of defect wasn't checked systematically, but donors' levels deeper than 0.1 eV were 0.3 eV from measured ones on average, and anion vacancies' 0.5 eV; those tests had no larger supercell and no relaxation in the hybrid. This method failed a later check on impurities of many sorts, though it would have passed without the cases in Ge. It missed 11 of 52 measured levels, and we allowed at most a fifth. With each missed one put at a band edge, it was off by 17% of the gap on average, and a guess of mid-gap by 24%. That leaves out 54 more, which it hadn't settled or hadn't been run for. Of the 33 in hosts other than Ge it missed 2, and was off by 9%, against that guess's 24%. Any check of this hybrid's levels against measurement, here or in the notes, used r²SCAN's step from the supercell's highest filled level to the valence-band top. None was repeated with the hybrid's own step, which is used here. That step is calculated in our DFT code, and is taken to be the same in VASP."}, "notes": ["Charges from +4 to −2 were calculated, in a supercell of 54 atoms whose images lie 12.5 Å apart. There, at one mean-value k-point, away from Γ, VASP relaxed 31 defect structures with PBEsol, and then, with r²SCAN+rVV10, the best at each charge that the defect held. A relaxation stops, often at its first step in the second functional, once it is predicted to gain under 4 meV more in the first or 8 meV in the second, and that gain is counted. One that runs out of steps may have up to 50 meV left. The size correction (after Kumagai and Oba) uses a static permittivity of 12.5."], "caution": "Some of these results are doubtful; see the notes after them.", "values": {"host_band_gap_eV": 1.42, "stable_charges": [2, 0], "transition_levels": [{"charges": "+2/0", "above_valence_band_eV": 1.26, "below_conduction_band_eV": 0.16}]}, "structure": {"cell": {"a": 5.886}, "sites": [["In", "4a", 0, 0, 0], ["P", "4c", 0.25, 0.25, 0.25]], "relaxed_in": "r²SCAN+rVV10", "starting_structure": "a measured one from the Crystallography Open Database"}, "ground_state": {"method": "r²SCAN+rVV10", "program": "our DFT code", "energy_above_hull_meV_per_atom": 0, "magnetic_order": "none"}, "notes_on_the_results": {"notes": ["VASP then relaxed the perfect cell and five of the defect's structures in HSE06, on the same lattice but without dispersion forces. The perfect cell's atoms hardly moved. The valence-band top is the perfect cell's highest level, moved by HSE06's own step from its k-point to the true top, and the gap of 1.4 eV is HSE06's by our DFT code. The step from the perfect cell's highest filled level to the valence-band top is 0.14 eV, by two HSE06 runs in our DFT code on r²SCAN+rVV10's structures: the perfect supercell at its one k-point, and the crystal's own cell on a k-mesh. Having only one k-point shifts that level, usually downwards through the exact exchange, and counting the step from it cancels that error.", "With r²SCAN+rVV10, VASP also relaxed the states that are stable or nearly so in a larger supercell, of 128 atoms whose images lie 16.6 Å apart, and corrected them likewise. That changed their energies by +0.08 eV at +2, +0.17 eV at +1 and +0.06 eV at 0. HSE06 wasn't run in that cell, and its energies at those charges are given the same changes.", "As the Fermi level rises through the gap, the defect's charge goes from +2 to 0. (+2/0) lies 1.26 eV above the valence-band top and 0.16 eV below the conduction-band bottom. It takes more than one electron at once (negative U), and there the charge +1 lies 0.12 eV higher by a hydrogen-like estimate. No negative state was found to be stable in the gap (though the crossing (0/−1) lies only 0.45 eV inside the conduction band).", "Counting from the valence-band top, the study from r²SCAN+rVV10's energies, in the same gap, has (+2/0) at 1.19 eV.", "At a charge of +2, it has 4 P at 2.40 to 2.45 Å. At a charge of 0, it has 1 P at 2.27 Å and 4 In at 2.52 to 2.71 Å, and one P atom has moved 2.3 Å away from it.", "At a charge of −2 it can rearrange, but the best such structure that was found misses being stable by 0.71 eV where it comes nearest: it has 1 P at 2.15 Å and 3 In at 2.50 Å, and one P atom has moved 2.1 Å away from it.", "The defect's own relaxation in HSE06 gained 0.00 eV at +2, 0.01 eV at +1, 0.07 eV at 0, 0.01 eV at −1 and 0.02 eV at −2.", "Only its likeliest places were calculated, so a lower one may have been missed. At a charge of 0 it has pushed one P so far that it may have taken that atom's site, and left that atom as the interstitial. The two may then cost less apart. Only the nearest neighbours are listed, so longer bonds may be left out.", "The functionals r²SCAN+rVV10, HSE06 and DD-RSH-CAM agree that this defect can turn positive (a donor level), and that it is stable at a charge of +2 and 0. A level counts here however deep it is, and needn't dope the crystal. Further charges may be stable in DD-RSH-CAM. The one level that can be compared is (+2/0): r²SCAN+rVV10, HSE06 and DD-RSH-CAM put it 84%, 89% and 97% of the way up their gaps, and differ by 13% of the gap. These results aren't independent: each hybrid starts from r²SCAN+rVV10's structures and spins and tries no other charge, and r²SCAN+rVV10 takes HSE06's band edges. In this comparison HSE06's valence-band top rests on its own step from the supercell's k-point, and DD-RSH-CAM's on r²SCAN's, which can by itself part their levels.", "The remaining notes are on the crystal's structure and ground state.", "At its size, the gap in r²SCAN+rVV10 is typically 20 to 40% too narrow, by our tests, and can be under half the real one."]}, "run_times": {"this_property": ["Our DFT code, r²SCAN single point, 2 runs (2 atoms): 2 s (6×6×6 k-mesh) and 3 s (9×9×9 k-mesh) on 4 vCPUs (Intel Xeon).", "Our DFT code, r²SCAN single point with band energies, 3 runs (2 atoms): from 4 s (7×7×7 k-mesh, bands at 4 k-points) to 7 s (6×6×6 k-mesh, bands at 45 k-points) on 4 vCPUs, summing to 17 s.", "Our DFT code, HSE06 single point with band energies (2 atoms, 7×7×7 k-mesh, bands at 2 k-points): 11 s on 16 vCPUs (AMD EPYC).", "Our DFT code, r²SCAN DFPT Γ-point phonons, permittivity and Born charges with their ground state (2 atoms, 432 k-points, 2,000-point k-mesh for the density and further k-points of its own for the field's response): 14 s on 4 vCPUs (AMD EPYC).", "pydefect, finite-size charge corrections, 33 runs: 1 to 3 s each on 4 vCPUs (AMD EPYC), summing to 68 s.", "Our DFT code, HSE06 single point of the perfect supercell for the step to the valence-band top (54 atoms, 1 k-point): 25 s on 16 vCPUs (Intel Xeon).", "Our DFT code, HSE06 single point with band edges for the step to the valence-band top (2 atoms, 576 k-points): 11 s on 16 vCPUs (Intel Xeon).", "Its runs, timed or not, include those on the perfect crystal, and the semilocal search for the defect's structures."]}}